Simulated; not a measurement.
{"material": "amorphous Hf₇₂Mg₂₁Si₇ oxide", "family": "amorphous high-κ oxides", "design": {"base": "Hf", "second": "Si", "second_percent": 7, "third": "Mg", "third_percent": 21, "fourth": null, "fourth_percent": 0, "nitrogen": 0}, "nominal_atomic_percent": {"Hf": 25.81, "Mg": 7.53, "O": 64.16, "Si": 2.51}, "method": "One cell of this glass, which learned potentials quenched from the melt and DFT then relaxed. One cell's values scatter about the glass's. Springs kept the hot anions from pairing. So fast a quench leaves more disorder than a real glass has, and the composition may really crystallise or unmix. VASP then calculated the cells in r²SCAN+rVV10 at one k-point, without spin. A cell counts as relaxed if no force is over 0.15 eV/Å. A learned potential proposes how the ions follow a strain or a field, and directions in which it slides are pinned. That can leave one cell's modulus a fifth too high. The moduli are Voigt's averages, an upper bound. Neighbours are counted within 1.32 times the cation's usual distance to its three nearest anions, and their means are over the cations. The mean bond length averages each kind of bond's median. The formation energy is from the elements' crystals and molecules, whose runs had their own cutoff and k-meshes, with no correction. The electrons' responses are plain r²SCAN's. The spectrum is of independent electrons on a finer mesh, with the empty bands raised by HSE06's shift. Tauc's line is fitted where α is 30,000 to 200,000 per cm, and no gap is given where it ends well below the cells' lowest transitions. The index is at 633 nm, from ε∞ in a finite field, with that spectrum's dispersion.", "check_against_measurements": {"summary": "Against measurements on dense films and bulk glasses of oxides and oxynitrides, this method's mean error, and its root-mean-square error in a change, were: density 1% low and 5% (45 cases); Young's modulus 18% low and 21% (29 cases); index 1% high and 3% (34 cases); dielectric constant κ 3% low and 37% (76 cases); Tauc gap 13% low and 23% (31 cases, and 1 with no value). Over amorphous materials of all sorts, they were 1% high and 2% for 50 bond lengths, and 1% high and 13% for 53 coordination numbers. No formation energy or thermal conductivity was compared.", "properties": {"density": {"bar": "met", "least_change_taken_as_resolved": "12%"}, "Young's modulus": {"bar": "missed, with an error in a change of 21% (23% among films), against a bar of 11% and 64% for predicting no change", "least_change_taken_as_resolved": "26%"}, "refractive index": {"bar": "missed, with an error in a change of 4.1% among films, against a bar of 3.5% and 19% for predicting no change", "least_change_taken_as_resolved": "7%"}, "dielectric constant κ": {"bar": "missed, with an error in a change of 37% (45% among films), against a bar of 15% and 90% for predicting no change", "least_change_taken_as_resolved": "57%"}, "Tauc gap": {"bar": "missed, with an error in a change of 23%, against a bar of 9% and 39% for predicting no change", "least_change_taken_as_resolved": "26%"}, "mean bond length": {"bar": "missed, with an error in a change of 2.7% among films, against a bar of 2% and 22% for predicting no change", "least_change_taken_as_resolved": "4%"}, "mean coordination number": {"bar": "missed, with an error in a change of 13% (15% among films), against a bar of 10% and 69% for predicting no change", "least_change_taken_as_resolved": "17%"}}}, "atoms_in_the_cell": {"Hf": 26, "Mg": 8, "O": 64, "Si": 2}, "density_g_per_cm3": 8.122, "youngs_modulus_gpa": 144.101, "mean_coordination": 5.889, "mean_bond_length_angstrom": 2.08, "formation_energy_ev_per_atom": -3.556, "bulk_modulus_gpa": 136.35, "shear_modulus_gpa": 54.424, "failures": [], "structure_from_the_learned_potential": {"cubic_cell_side_angstrom": 10.68, "positions_angstrom": {"Hf": [[3.498, 10.082, 5.129], [4.742, 9.71, 8.395], [5.711, 5.175, 1.914], [9.034, 9.894, 1.485], [8.535, 7.306, 3.849], [9.492, 0.905, 4.444], [1.432, 4.729, 9.364], [9.96, 6.732, 6.768], [3.669, 2.585, 4.35], [4.297, 6.327, 10.021], [6.931, 6.847, 7.235], [9.415, 5.364, 1.449], [2.488, 4.722, 2.179], [0.777, 7.558, 0.69], [7.402, 4.342, 4.458], [4.212, 1.302, 1.468], [7.825, 9.918, 6.895], [6.91, 7.931, 0.161], [1.51, 2.236, 7.191], [2.492, 7.375, 7.44], [1.619, 10.393, 9.974], [1.453, 10.146, 2.674], [6.599, 10.012, 3.727], [9.455, 1.681, 9.387], [10.67, 3.963, 4.333], [6.109, 2.163, 6.515]], "Mg": [[4.415, 3.001, 9.4], [4.684, 6.871, 4.564], [8.076, 2.254, 1.963], [1.429, 7.31, 4.083], [9.078, 3.929, 7.433], [6.789, 0.681, 9.794], [4.149, 4.672, 6.774], [7.215, 4.806, 9.556]], "O": [[5.553, 0.54, 2.554], [1.623, 3.413, 0.82], [3.221, 0.185, 8.958], [4.05, 3.154, 2.306], [1.871, 8.077, 2.21], [0.42, 1.509, 2.564], [2.965, 0.804, 3.512], [8.408, 0.919, 0.388], [2.483, 3.041, 8.862], [5.329, 3.437, 7.784], [10.329, 4.802, 6.027], [0.303, 9.647, 0.908], [5.157, 4.536, 10.596], [0.02, 3.199, 8.376], [7.395, 8.738, 2.254], [2.872, 3.223, 6.149], [7.455, 0.646, 5.359], [0.151, 2.231, 5.544], [1.48, 8.428, 9.718], [5.223, 7.035, 0.999], [1.894, 9.23, 4.398], [7.604, 5.74, 0.702], [8.059, 6.168, 5.589], [5.966, 9.515, 10.069], [4.603, 1.095, 5.514], [0.79, 8.556, 7.064], [8.088, 3.062, 9.183], [6.292, 6.657, 9.232], [0.452, 0.386, 8.296], [7.779, 8.826, 4.916], [5.367, 6.116, 6.279], [10.287, 7.329, 4.857], [0.416, 1.39, 10.616], [3.902, 7.934, 8.952], [6.607, 6.163, 3.506], [10.195, 9.955, 3.34], [0.826, 6.124, 8.009], [4.026, 5.682, 3.017], [5.226, 1.661, 10.537], [9.683, 7.36, 1.956], [1.83, 0.36, 6.313], [4.934, 8.937, 4.28], [8.649, 8.743, 10.57], [10.66, 5.717, 10.612], [2.667, 0.083, 1.011], [5.439, 3.504, 4.912], [6.89, 3.684, 2.515], [9.716, 3.283, 1.198], [9.844, 10.403, 6.119], [7.726, 3.31, 6.191], [8.968, 2.828, 3.892], [8.145, 0.535, 2.895], [1.952, 3.556, 3.781], [2.479, 5.887, 0.289], [8.448, 5.641, 8.07], [8.447, 0.308, 8.467], [6.203, 8.753, 7.226], [6.047, 0.585, 7.833], [3.209, 5.513, 8.399], [8.676, 8.15, 7.393], [3.542, 9.075, 6.826], [9.065, 5.21, 3.466], [2.731, 6.69, 5.594], [0.778, 5.504, 2.801]], "Si": [[0.426, 2.391, 1.217], [0.572, 10.143, 6.883]]}}, "structure_relaxed_by_dft": {"cubic_cell_side_angstrom": 10.654, "positions_angstrom": {"Hf": [[3.486, 10.059, 5.113], [4.732, 9.699, 8.382], [5.692, 5.167, 1.914], [9.02, 9.855, 1.48], [8.522, 7.295, 3.843], [9.486, 0.906, 4.427], [1.424, 4.713, 9.345], [9.938, 6.716, 6.767], [3.662, 2.581, 4.334], [4.282, 6.317, 10.001], [6.91, 6.837, 7.217], [9.37, 5.342, 1.454], [2.475, 4.722, 2.172], [0.763, 7.531, 0.662], [7.386, 4.341, 4.462], [4.192, 1.309, 1.463], [7.796, 9.899, 6.87], [6.901, 7.905, 0.173], [1.517, 2.212, 7.189], [2.495, 7.366, 7.444], [1.613, 10.368, 9.94], [1.457, 10.101, 2.654], [6.583, 9.999, 3.72], [9.435, 1.676, 9.367], [10.645, 3.961, 4.329], [6.094, 2.163, 6.493]], "Mg": [[4.414, 2.993, 9.381], [4.673, 6.865, 4.544], [8.05, 2.239, 1.965], [1.425, 7.282, 4.079], [9.052, 3.918, 7.428], [6.782, 0.684, 9.765], [4.127, 4.666, 6.762], [7.171, 4.788, 9.527]], "O": [[5.541, 0.581, 2.565], [1.63, 3.387, 0.828], [3.194, 0.217, 8.9], [4.047, 3.171, 2.288], [1.86, 8.039, 2.189], [0.405, 1.489, 2.573], [2.953, 0.803, 3.486], [8.394, 0.906, 0.389], [2.489, 3.035, 8.845], [5.327, 3.446, 7.769], [10.303, 4.782, 6.031], [0.309, 9.614, 0.888], [5.152, 4.525, 10.568], [0.025, 3.19, 8.365], [7.366, 8.725, 2.237], [2.876, 3.2, 6.138], [7.428, 0.656, 5.342], [0.158, 2.219, 5.534], [1.496, 8.396, 9.67], [5.199, 7.029, 0.999], [1.894, 9.19, 4.376], [7.571, 5.741, 0.698], [8.04, 6.15, 5.577], [5.965, 9.493, 10.046], [4.591, 1.091, 5.497], [0.781, 8.524, 7.047], [8.056, 3.048, 9.162], [6.266, 6.639, 9.202], [0.442, 0.384, 8.269], [7.758, 8.813, 4.907], [5.352, 6.098, 6.251], [10.265, 7.311, 4.855], [0.419, 1.376, 10.592], [3.9, 7.93, 8.941], [6.597, 6.161, 3.495], [10.172, 9.904, 3.323], [0.82, 6.113, 8.007], [4.005, 5.684, 3.014], [5.219, 1.647, 10.511], [9.646, 7.337, 1.957], [1.827, 0.346, 6.285], [4.922, 8.92, 4.264], [8.657, 8.693, 10.535], [10.622, 5.688, 10.594], [2.673, 0.064, 0.994], [5.435, 3.492, 4.883], [6.895, 3.688, 2.499], [9.689, 3.269, 1.194], [9.815, 10.371, 6.091], [7.716, 3.301, 6.179], [8.945, 2.823, 3.887], [8.136, 0.524, 2.888], [1.95, 3.555, 3.779], [2.465, 5.866, 0.292], [8.424, 5.628, 8.06], [8.435, 0.304, 8.442], [6.172, 8.739, 7.198], [6.036, 0.591, 7.811], [3.2, 5.505, 8.379], [8.637, 8.13, 7.366], [3.532, 9.06, 6.811], [9.044, 5.202, 3.465], [2.713, 6.667, 5.592], [0.759, 5.485, 2.8]], "Si": [[0.424, 2.374, 1.222], [0.563, 10.109, 6.859]]}}, "run_times": ["melt and quench on the learned potential PET-MAD-S 1.6 (with VASP's single points, to correct its pressure), 6 runs (98 to 101 atoms): 5,892 to 6,505 s each on 4 vCPUs (AMD EPYC).", "r²SCAN+rVV10 relaxation in VASP, 6 runs (98 to 101 atoms): 331 to 961 s each on 16 vCPUs (AMD EPYC).", "r²SCAN response to a field in VASP, 4 runs (98 to 101 atoms): 1,360 to 1,812 s each on 16 vCPUs (AMD EPYC).", "r²SCAN+rVV10 force constants in VASP, 4 runs (98 to 101 atoms): 451 to 840 s each on 16 vCPUs (AMD EPYC, Intel Xeon).", "r²SCAN+rVV10 elastic constants in VASP, 6 runs (98 to 101 atoms): 1,004 to 1,441 s each on 16 vCPUs (AMD EPYC).", "HSE06 levels in VASP, 4 runs (98 to 101 atoms): 209 to 317 s each on 16 vCPUs (AMD EPYC, Intel Xeon).", "r²SCAN optical spectrum in VASP, 4 runs (98 to 101 atoms): 598 to 924 s each on 16 vCPUs (AMD EPYC, Intel Xeon)."]}